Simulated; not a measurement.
{"formula": "WB2", "space_group": "P6_3/mmc", "property": "Seebeck coefficient against doping and temperature", "of": {"carriers": "holes"}, "method": {"name": "Boltzmann equation at a constant relaxation time, on HSE06's bands with spin–orbit coupling, as our own script fitted them to its levels and r²SCAN's", "program": "The DFT code and BoltzTraP2 26.3.1", "known_error": "In our tests on five undoped semimetals at 300 K, it had the wrong sign in two, and missed the measured coefficients by 8 to 79 μV/K, while it gave another, Fe₂VAl, a false gap of about 1 eV. In later tests with the DFT code on ScAs and WSi₂, whose bands overlap by over 1 eV, it had the right signs, and missed their small coefficients by up to 7 μV/K. Our only test on a doped crystal whose bands overlap by over 0.1 eV in r²SCAN was Cu₃SbSe₄, which is really a semiconductor, and there it missed measured coefficients by up to 370 μV/K."}, "notes": ["Each mass is that of one parabolic band with as many holes and the same conductivity or Seebeck coefficient. Those are of the holes alone, and count the undoped crystal's own among them. The Seebeck mass is null where no such band was found.", "The values without an axis are for grains of all orientations side by side.", "While one sign of carrier conducts, the coefficient depends on how the relaxation time changes with energy, and not on its length. The second set of values has scattering in proportion to the density of states, which in doped crystals missed measurements by more, nearly always falling short, and sometimes had the wrong sign. Among undoped semimetals it had the measured sign in CoSi, NbP, NbAs, TaAs and ScAs, but on r²SCAN's bands not in Fe₂VAl.", "Doping only moves the Fermi level in the static crystal's bands, which is crude at 10²¹ per cm³. Phonon drag and polarons are left out, and whether the crystal can be so doped or so heated isn't calculated.", "The remaining notes are on the crystal's structure and ground state.", "A real form can lie above another if it is made at high pressure or temperature. DFT can also misrank two forms, as r²SCAN puts rutile above anatase, and hcp Co above bcc."], "caution": "Some of these results are doubtful; see the notes after them.", "values": {"seebeck_coefficient_microvolt_per_K": null}, "structure": {"cell": {"a": 3.01, "c": 13.971}, "sites": [["W", "4f", "1/3", "2/3", 0.6354], ["B", "2b", 0, 0, 0.25], ["B", "2c", "1/3", "2/3", 0.25], ["B", "4f", "1/3", "2/3", 0.0232]], "relaxed_in": "r²SCAN", "starting_structure": "a measured one from the Crystallography Open Database"}, "ground_state": {"method": "r²SCAN", "program": "dft", "energy_above_hull_meV_per_atom": 34, "magnetic_order": "none"}, "notes_on_the_results": {"notes": ["The interpolation misses further points by about 13 meV, which is more than our check allows. So the figures are only a guide, and aren't counted as this crystal's values.", "The bands are r²SCAN's, corrected by a fit to HSE06's own levels at 56 k-points. Near the edges the fit misses a point that is left out of it by about 7 meV, on average.", "The bands have an overlap of 2.71 eV, against an overlap of 2.35 eV in r²SCAN with spin–orbit coupling. A narrow gap or an overlap can change much with the method, and these results with it.", "Within 0.3 eV of their top, the valence bands have maxima at a point near k = (0.46, 0.08, 0) (6 valleys). Here k is in the reciprocal axes of the conventional cell. Valleys with a barrier of under 15 meV between them count as one.", "BoltzTraP2 interpolated the bands from 740 k-points that symmetry leaves distinct, and misses further points in and around the overlap by about 13 meV.", "If the real crystal has a gap, even HSE06 may leave it too narrow or closed, since the structure was relaxed without one, which can move the bonds that set it.", "The undoped crystal's own electrons and holes change the coefficient by 10 μV/K or more up to 10²¹ per cm³ at 300 K, up to 10²¹ at 600 K and up to 10²¹ at 900 K, and the second set's often at heavier doping and lower temperature too. Those values, of which some even have their sign reversed, hang on the overlap, and on giving electrons and holes the same relaxation time.", "The undoped values hang on the overlap, and the coefficient above all on the assumption that electrons and holes have the same relaxation time.", "No doping that was calculated gives the coefficient the carriers' own sign, so they have no power factor.", "The remaining notes are on the crystal's structure and ground state.", "The crystal lies 34 meV per atom above another structure of this formula, one from our own calculations in space group P6_3/mmc too but with its atoms arranged differently."]}, "run_times": {"this_property": ["r²SCAN+SOC single point with band energies, 10 runs (12 atoms, 588 k-points): from 7 s (bands at 14 k-points) to 19 s (bands at 123 k-points) on 16 vCPUs (AMD EPYC), summing to 2.2 min.", "Gaussian-process model of a hybrid's correction to the bands, 4 runs: 2 s each on 4 vCPUs (AMD EPYC), summing to 8 s.", "HSE06+SOC single point with band energies, 3 runs (12 atoms, 72 k-points, light settings): from 4.6 min (bands at 12 k-points) to 5.8 min (bands at 18 k-points) on 16 vCPUs (AMD EPYC), summing to 15 min.", "BoltzTraP2, band interpolation and Boltzmann transport (12 atoms, 16 bands, 740 irreducible k-points): 87 s on 4 vCPUs (AMD EPYC).", "BoltzTraP2, band interpolation and search for valleys (12 atoms, 16 bands, 740 irreducible k-points): 61 s on 4 vCPUs (AMD EPYC).", "Together these used 4.9 vCPU-hours."]}}